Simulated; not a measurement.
{"material": "Pd(111) on ZnGa₂O₄(001) (spinel structure)", "family": "metal films on oxides and halides", "design": {"metal": "Pd(111)", "substrate": "ZnGa2O4(001)"}, "interface": "Pd(111) on ZnGa₂O₄(001) (spinel structure)", "metal_structure": "fcc", "model": "A clean film on a clean face, at 0 K. It is strained to a common cell with at least six of its atoms to a layer, and never to a smaller one or a multiple of that, even where the two lattices match, so it usually meets the face at many different sites. The work of adhesion is the work to part them, or twice the metal's surface energy if that is less. The contact angle follows from it by the Young–Dupré equation.", "method": "r²SCAN+rVV10 with PAW at 450 eV, in the DFT code. The learned potential PET-MAD searched for the face's reconstruction and the film's placing, and DFT relaxed the lowest that it found, with the ceramic's lower half held and the film's outer layers rigid. There is no dipole correction. Each material's crystal and surface energy, and an insulator's band edges, were calculated once beforehand, and aren't among this design's timed runs.", "check_against_measurements": {"summary": "The work of adhesion was compared with published wetting, mostly read at second hand (Harding 1970, Ogino 1973, Li 1992, Gladkikh 2015, and others). Nearly all is of liquid drops, whose works were divided by 0.78, the median ratio of the liquids' measured tensions to the calculated surface energies. On 46 pairs, changes were 0.73 J/m² off, against 0.84 for predicting none, but changes of substrate alone were no better than predicting none, and Fe, Co and Ni on silica came out about 1 J/m² too low. So the least change is supported only for a change of metal. A single contact angle, fitted to all pairs, does better, at 0.60. Pairs that reacted in the laboratory were left out, though some are allowed here, such as Ti on MgO. The angle was not scored, and the height and the barrier are unchecked. Three pairs that were found later, on Y₂O₃ and BaTiO₃, were missed by 0.4 to 0.6 J/m², and leave those figures nearly as they are. Only 16 of the listed crystals were compared, so the rest are unchecked, as are films of Sb, Bi and compounds.", "properties": {"work of adhesion": {"bar": "missed, with an error in a change of 0.73 J/m² where at most 0.45 was allowed, and 73% of signs right where 80% were needed", "least_change_taken_as_resolved": "0.8 J/m²"}}, "failed": {"a work of adhesion's change between two substrates": "an error in a change of 0.68 J/m², against a bar of 0.45 and 0.60 for predicting no change"}}, "warnings": ["This face is polar, so half of its outermost plane was moved to the slab's other side. A real one may be compensated otherwise."], "work_of_adhesion_J_per_m2": 1.39, "work_to_part_J_per_m2": 1.39, "work_to_part_before_sides_relax_J_per_m2": 1.79, "work_to_part_by_PET_MAD_J_per_m2": 1.03, "given_back_as_sides_relax_J_per_m2": {"film": 0.07, "ceramic": 0.32}, "contact_angle_degrees": 105, "metal_surface_energy_J_per_m2": 1.89, "ceramic_surface_energy_mean_of_both_faces_J_per_m2": 1.59, "first_layer_above_highest_ceramic_atom_angstrom": 1.73, "first_layer_to_nearest_ceramic_atom": {"Pd–Zn": {"least_angstrom": 2.42, "mean_angstrom": 3.46, "film_atoms": 21, "film_atoms_near_the_least": 6, "near_means_within_angstrom": 0.35}, "Pd–O": {"least_angstrom": 2.27, "mean_angstrom": 2.71, "film_atoms": 21, "film_atoms_near_the_least": 8, "near_means_within_angstrom": 0.35}, "Pd–Ga": {"least_angstrom": 2.59, "mean_angstrom": 3.12, "film_atoms": 21, "film_atoms_near_the_least": 8, "near_means_within_angstrom": 0.35}}, "in_the_top_angstrom_of_a_cell_of_the_bare_face": "1 Zn, 8 O and 4 Ga", "area_angstrom2": 138.0, "film_principal_strains": [0.0437, -0.0399], "angle_as_laid_between_film_shortest_in_plane_bond_and_face_shortest_repeat_degrees": 0.0, "k_mesh": [3, 2, 1], "electron_barrier_with_HSE06_edges_eV": 1.67, "ceramic_HSE06_gap_on_its_mesh_eV": 4.47, "barrier_range_over_the_middle_atoms_eV": 0.67, "barrier_definition": "The bulk's HSE06 conduction edge, lined up on the electrostatic potential at the slab's middle atoms, less the slab's r²SCAN+rVV10 Fermi level. The range is the span of those atoms' line-ups. That span is between single sites of a thin, relaxed slab, and isn't the mean's error. In 173 test designs the innermost atoms alone moved the mean by at most about 0.25 eV.", "bulk_HSE06_and_r2SCAN_edges_seconds_on_16_CPUs": 36, "structure_relaxed_by_PET_MAD": {"cell_angstrom": [[5.874, 5.874, 0.0], [-11.747, 11.747, 0.0], [0.0, 0.0, 26.936]], "elements": ["Zn", "Zn", "O", "O", "O", "O", "O", "O", "O", "O", "Ga", "Ga", "Ga", "Ga", "Ga", "Ga", "Ga", "Ga", "O", "O", "O", "O", "O", "O", "O", "O", "Zn", "Zn", "Zn", "Zn", "O", "O", "O", "O", "O", "O", "O", "O", "Ga", "Ga", "Ga", "Ga", "Ga", "Ga", "Ga", "Ga", "O", "O", "O", "O", "O", "O", "O", "O", "Zn", "Zn", "Zn", "Zn", "O", "O", "O", "O", "O", "O", "O", "O", "Ga", "Ga", "Ga", "Ga", "Ga", "Ga", "Ga", "Ga", "O", "O", "O", "O", "O", "O", "O", "O", "Zn", "Zn", "Zn", "Zn", "O", "O", "O", "O", "O", "O", "O", "O", "Ga", "Ga", "Ga", "Ga", "Ga", "Ga", "Ga", "Ga", "O", "O", "O", "O", "O", "O", "O", "O", "Zn", "Zn", "Pd", "Pd", "Pd", "Pd", "Pd", "Pd", "Pd", "Pd", "Pd", "Pd", "Pd", "Pd", "Pd", "Pd", "Pd", "Pd", "Pd", "Pd", "Pd", "Pd", "Pd", "Pd", "Pd", "Pd", "Pd", "Pd", "Pd", "Pd", "Pd", "Pd", "Pd", "Pd", "Pd", "Pd", "Pd", "Pd", "Pd", "Pd", "Pd", "Pd", "Pd", "Pd", "Pd", "Pd", "Pd", "Pd", "Pd", "Pd", "Pd", "Pd", "Pd", "Pd", "Pd", "Pd", "Pd", "Pd", "Pd", "Pd", "Pd", "Pd", "Pd", "Pd", "Pd", "Pd", "Pd", "Pd", "Pd", "Pd", "Pd", "Pd", "Pd", "Pd", "Pd", "Pd", "Pd", "Pd", "Pd", "Pd", "Pd", "Pd", "Pd", "Pd", "Pd", "Pd"], "positions_angstrom": [[2.903, 7.26, 5.5], [-2.971, 13.133, 5.5], [-0.075, 11.529, 5.812], [-5.949, 17.402, 5.812], [0.06, 5.662, 5.837], [-5.813, 11.536, 5.837], [0.049, 8.982, 5.816], [-5.825, 14.856, 5.816], [-0.064, 3.116, 5.792], [-5.938, 8.99, 5.792], [-7.298, 16.054, 5.978], [-1.425, 10.181, 5.978], [-1.386, 4.456, 6.042], [-7.26, 10.33, 6.042], [1.412, 4.307, 5.982], [-4.461, 10.18, 5.982], [1.374, 10.328, 6.044], [-4.499, 16.202, 6.044], [2.925, 5.505, 5.52], [-2.948, 11.378, 5.52], [-2.939, 5.584, 6.001], [-8.812, 11.458, 6.001], [2.936, 3.104, 6.032], [-2.938, 8.978, 6.032], [-2.947, 3.091, 5.965], [-8.821, 8.965, 5.965], [-0.017, 7.323, 6.826], [-5.89, 13.197, 6.826], [-0.024, 1.449, 6.78], [-5.898, 7.323, 6.78], [1.624, 4.416, 7.949], [-4.25, 10.29, 7.949], [-4.261, 4.379, 7.982], [-10.135, 10.252, 7.982], [4.241, 4.427, 7.955], [-1.633, 10.301, 7.955], [-1.622, 4.367, 7.987], [-7.496, 10.241, 7.987], [-8.805, 14.648, 7.93], [-2.932, 8.774, 7.93], [2.927, 8.798, 8.084], [-2.947, 14.672, 8.084], [-2.933, 5.865, 7.937], [-8.807, 11.738, 7.937], [2.926, 5.813, 8.22], [-2.947, 11.686, 8.22], [-1.61, 7.318, 8.068], [-7.484, 13.192, 8.068], [4.234, 7.297, 8.084], [-1.64, 13.171, 8.084], [-4.289, 7.318, 7.998], [-10.163, 13.192, 7.998], [1.628, 7.296, 8.074], [-4.246, 13.17, 8.074], [-0.0, 10.279, 9.057], [-5.874, 16.152, 9.057], [-0.0, 4.405, 9.057], [-5.874, 10.279, 9.057], [-2.948, 8.683, 9.967], [-8.827, 14.542, 9.968], [2.924, 8.651, 10.041], [-2.952, 14.523, 10.085], [-2.958, 6.003, 9.971], [-8.83, 11.862, 9.981], [2.922, 6.001, 10.115], [-2.94, 11.881, 10.145], [1.439, 1.452, 9.98], [-4.427, 7.34, 9.973], [1.458, 7.344, 10.149], [-4.412, 13.222, 10.171], [-1.473, 7.34, 10.015], [-7.354, 13.196, 10.012], [4.393, 7.345, 10.148], [-1.477, 13.218, 10.172], [0.002, 8.68, 10.18], [-5.869, 14.543, 10.184], [-0.015, 2.795, 10.15], [-5.902, 8.666, 10.203], [0.008, 6.009, 10.151], [-5.842, 11.881, 10.203], [-0.034, 0.122, 10.182], [-5.909, 6.002, 10.187], [2.873, 4.36, 11.21], [-2.901, 10.204, 11.254], [-2.91, 4.397, 11.152], [-8.842, 10.301, 11.231], [-1.334, 7.327, 12.001], [-7.219, 13.213, 11.986], [-1.296, 1.488, 12.132], [-7.099, 7.295, 12.242], [1.301, 1.48, 11.995], [-4.536, 7.325, 11.974], [1.265, 7.314, 12.135], [-4.666, 13.244, 12.239], [0.003, 5.833, 12.109], [-5.873, 11.693, 12.168], [5.801, 5.863, 12.154], [0.045, 11.685, 12.143], [0.058, 8.81, 12.154], [-5.93, 14.733, 12.143], [-0.043, 2.971, 12.12], [-5.867, 8.837, 12.188], [1.276, 4.375, 12.358], [-4.53, 10.275, 12.356], [1.376, 10.265, 12.348], [-4.649, 16.183, 12.342], [-1.233, 10.229, 12.367], [-7.265, 16.141, 12.36], [-1.315, 4.44, 12.288], [-7.186, 10.265, 12.308], [-2.95, 6.985, 12.906], [-8.825, 13.39, 12.917], [2.03, 9.771, 14.538], [-1.82, 5.808, 14.791], [-4.694, 6.371, 14.747], [0.082, 7.802, 14.688], [-2.732, 8.377, 14.907], [-5.508, 8.877, 14.775], [-8.225, 9.503, 14.608], [-0.868, 10.315, 14.62], [-3.64, 10.825, 14.529], [-6.328, 11.444, 14.761], [-9.086, 11.948, 14.894], [-11.851, 12.544, 14.718], [-1.604, 12.866, 14.451], [-4.343, 13.366, 14.458], [-7.1, 13.966, 14.761], [-9.938, 14.528, 14.826], [-0.96, 3.322, 14.677], [-5.098, 15.913, 14.603], [-7.912, 16.463, 14.544], [1.019, 5.284, 14.619], [2.942, 7.255, 14.529], [3.32, 8.833, 16.872], [-0.504, 4.892, 16.965], [-3.369, 5.447, 16.972], [1.427, 6.858, 16.884], [-1.368, 7.404, 17.001], [-4.237, 7.941, 17.031], [-7.027, 8.506, 16.945], [0.551, 9.389, 16.894], [-2.248, 9.956, 16.982], [-5.008, 10.482, 16.972], [-7.795, 11.03, 17.026], [-10.65, 11.608, 17.005], [-0.34, 11.879, 16.913], [-3.076, 12.446, 16.765], [-5.808, 13.015, 16.943], [-8.635, 13.576, 17.016], [-11.495, 14.13, 16.984], [-3.885, 14.961, 16.866], [-6.66, 15.549, 16.913], [-9.444, 16.108, 16.942], [-7.574, 18.061, 16.89], [-1.237, 1.985, 19.189], [0.721, 3.943, 19.189], [-2.076, 4.502, 19.189], [2.678, 5.901, 19.189], [-0.118, 6.46, 19.189], [-2.915, 7.02, 19.189], [-5.712, 7.579, 19.189], [1.839, 8.418, 19.189], [-0.958, 8.978, 19.189], [-3.754, 9.537, 19.189], [-6.552, 10.096, 19.189], [-9.348, 10.656, 19.189], [1.0, 10.936, 19.189], [-1.797, 11.495, 19.189], [-4.594, 12.054, 19.189], [-7.391, 12.614, 19.189], [-10.188, 13.173, 19.189], [-2.636, 14.012, 19.189], [-5.433, 14.572, 19.189], [-8.23, 15.131, 19.189], [-6.272, 17.089, 19.189], [2.212, 9.91, 21.436], [-1.704, 5.994, 21.436], [-4.5, 6.554, 21.436], [0.254, 7.952, 21.436], [-2.542, 8.512, 21.436], [-5.34, 9.071, 21.436], [-8.136, 9.63, 21.436], [-0.585, 10.469, 21.436], [-3.382, 11.029, 21.436], [-6.179, 11.588, 21.436], [-8.976, 12.148, 21.436], [-11.772, 12.707, 21.436], [-1.424, 12.987, 21.436], [-4.221, 13.546, 21.436], [-7.018, 14.105, 21.436], [-9.815, 14.665, 21.436], [-0.864, 3.477, 21.436], [-5.06, 16.063, 21.436], [-7.857, 16.623, 21.436], [1.094, 5.435, 21.436], [3.051, 7.393, 21.436]]}, "structure_relaxed_by_DFT": {"cell_angstrom": [[5.874, 5.874, 0.0], [-11.747, 11.747, 0.0], [0.0, 0.0, 26.936]], "elements": ["Zn", "Zn", "O", "O", "O", "O", "O", "O", "O", "O", "Ga", "Ga", "Ga", "Ga", "Ga", "Ga", "Ga", "Ga", "O", "O", "O", "O", "O", "O", "O", "O", "Zn", "Zn", "Zn", "Zn", "O", "O", "O", "O", "O", "O", "O", "O", "Ga", "Ga", "Ga", "Ga", "Ga", "Ga", "Ga", "Ga", "O", "O", "O", "O", "O", "O", "O", "O", "Zn", "Zn", "Zn", "Zn", "O", "O", "O", "O", "O", "O", "O", "O", "Ga", "Ga", "Ga", "Ga", "Ga", "Ga", "Ga", "Ga", "O", "O", "O", "O", "O", "O", "O", "O", "Zn", "Zn", "Zn", "Zn", "O", "O", "O", "O", "O", "O", "O", "O", "Ga", "Ga", "Ga", "Ga", "Ga", "Ga", "Ga", "Ga", "O", "O", "O", "O", "O", "O", "O", "O", "Zn", "Zn", "Pd", "Pd", "Pd", "Pd", "Pd", "Pd", "Pd", "Pd", "Pd", "Pd", "Pd", "Pd", "Pd", "Pd", "Pd", "Pd", "Pd", "Pd", "Pd", "Pd", "Pd", "Pd", "Pd", "Pd", "Pd", "Pd", "Pd", "Pd", "Pd", "Pd", "Pd", "Pd", "Pd", "Pd", "Pd", "Pd", "Pd", "Pd", "Pd", "Pd", "Pd", "Pd", "Pd", "Pd", "Pd", "Pd", "Pd", "Pd", "Pd", "Pd", "Pd", "Pd", "Pd", "Pd", "Pd", "Pd", "Pd", "Pd", "Pd", "Pd", "Pd", "Pd", "Pd", "Pd", "Pd", "Pd", "Pd", "Pd", "Pd", "Pd", "Pd", "Pd", "Pd", "Pd", "Pd", "Pd", "Pd", "Pd", "Pd", "Pd", "Pd", "Pd", "Pd", "Pd"], "positions_angstrom": [[2.903, 7.26, 5.5], [-2.971, 13.133, 5.5], [-0.075, 11.529, 5.812], [-5.949, 17.402, 5.812], [0.06, 5.662, 5.837], [-5.813, 11.536, 5.837], [0.049, 8.982, 5.816], [-5.825, 14.856, 5.816], [-0.064, 3.116, 5.792], [-5.938, 8.99, 5.792], [-7.298, 16.054, 5.978], [-1.425, 10.181, 5.978], [-1.386, 4.456, 6.042], [-7.26, 10.33, 6.042], [1.412, 4.307, 5.982], [-4.461, 10.18, 5.982], [1.374, 10.328, 6.044], [-4.499, 16.202, 6.044], [2.925, 5.505, 5.52], [-2.948, 11.378, 5.52], [-2.939, 5.584, 6.001], [-8.812, 11.458, 6.001], [2.936, 3.104, 6.032], [-2.938, 8.978, 6.032], [-2.947, 3.091, 5.965], [-8.821, 8.965, 5.965], [-0.017, 7.323, 6.826], [-5.89, 13.197, 6.826], [-0.024, 1.449, 6.78], [-5.898, 7.323, 6.78], [1.624, 4.416, 7.949], [-4.25, 10.29, 7.949], [-4.261, 4.379, 7.982], [-10.135, 10.252, 7.982], [4.241, 4.427, 7.955], [-1.633, 10.301, 7.955], [-1.622, 4.367, 7.987], [-7.496, 10.241, 7.987], [-8.805, 14.648, 7.93], [-2.932, 8.774, 7.93], [2.927, 8.798, 8.084], [-2.947, 14.672, 8.084], [-2.933, 5.865, 7.937], [-8.807, 11.738, 7.937], [2.926, 5.813, 8.22], [-2.947, 11.686, 8.22], [-1.61, 7.318, 8.068], [-7.484, 13.192, 8.068], [4.234, 7.297, 8.084], [-1.64, 13.171, 8.084], [-4.289, 7.318, 7.998], [-10.163, 13.192, 7.998], [1.628, 7.296, 8.074], [-4.246, 13.17, 8.074], [0.0, 10.279, 9.057], [-5.874, 16.152, 9.057], [0.0, 4.405, 9.057], [-5.874, 10.279, 9.057], [-2.95, 8.677, 9.956], [-8.828, 14.541, 9.956], [2.921, 8.65, 10.036], [-2.955, 14.522, 10.072], [-2.958, 6.0, 9.963], [-8.832, 11.864, 9.966], [2.92, 6.003, 10.108], [-2.944, 11.879, 10.134], [1.437, 1.45, 9.972], [-4.431, 7.338, 9.966], [1.456, 7.344, 10.149], [-4.414, 13.22, 10.173], [-1.475, 7.336, 10.014], [-7.353, 13.196, 10.007], [4.39, 7.343, 10.144], [-1.483, 13.216, 10.173], [0.001, 8.676, 10.167], [-5.872, 14.54, 10.167], [-0.022, 2.79, 10.129], [-5.905, 8.663, 10.177], [0.008, 6.01, 10.143], [-5.847, 11.881, 10.184], [-0.039, 0.123, 10.166], [-5.91, 6.002, 10.17], [2.888, 4.359, 11.196], [-2.911, 10.205, 11.242], [-2.919, 4.398, 11.149], [-8.851, 10.303, 11.212], [-1.343, 7.316, 11.978], [-7.228, 13.211, 11.961], [-1.291, 1.485, 12.114], [-7.102, 7.302, 12.209], [1.304, 1.479, 11.959], [-4.538, 7.327, 11.943], [1.259, 7.316, 12.123], [-4.672, 13.234, 12.21], [0.003, 5.828, 12.106], [-5.891, 11.691, 12.152], [5.809, 5.859, 12.14], [0.039, 11.689, 12.128], [0.039, 8.808, 12.146], [-5.929, 14.728, 12.13], [-0.037, 2.968, 12.099], [-5.87, 8.839, 12.162], [1.274, 4.369, 12.296], [-4.549, 10.274, 12.312], [1.358, 10.262, 12.31], [-4.648, 16.177, 12.296], [-1.243, 10.235, 12.323], [-7.253, 16.139, 12.327], [-1.313, 4.427, 12.26], [-7.194, 10.261, 12.261], [-2.963, 7.004, 12.9], [-8.832, 13.398, 12.907], [2.021, 9.769, 14.51], [-1.846, 5.81, 14.758], [-4.714, 6.375, 14.71], [0.075, 7.804, 14.655], [-2.735, 8.388, 14.875], [-5.533, 8.877, 14.733], [-8.245, 9.498, 14.564], [-0.868, 10.316, 14.595], [-3.644, 10.824, 14.506], [-6.333, 11.441, 14.718], [-9.107, 11.936, 14.843], [-11.896, 12.538, 14.671], [-1.639, 12.856, 14.437], [-4.37, 13.373, 14.456], [-7.133, 13.96, 14.735], [-9.984, 14.514, 14.785], [-1.005, 3.313, 14.622], [-5.147, 15.912, 14.587], [-7.98, 16.45, 14.524], [0.959, 5.271, 14.604], [2.899, 7.239, 14.495], [3.321, 8.827, 16.83], [-0.508, 4.897, 16.917], [-3.365, 5.454, 16.921], [1.426, 6.862, 16.856], [-1.366, 7.41, 16.956], [-4.23, 7.945, 16.977], [-7.029, 8.516, 16.9], [0.556, 9.397, 16.853], [-2.237, 9.959, 16.94], [-4.992, 10.483, 16.922], [-7.788, 11.036, 16.97], [-10.656, 11.618, 16.955], [-0.338, 11.893, 16.874], [-3.073, 12.443, 16.732], [-5.803, 13.019, 16.904], [-8.64, 13.576, 16.961], [-11.506, 14.132, 16.935], [-3.886, 14.968, 16.832], [-6.668, 15.555, 16.876], [-9.452, 16.107, 16.895], [-7.585, 18.058, 16.85], [-1.216, 2.006, 19.131], [0.742, 3.964, 19.131], [-2.055, 4.523, 19.131], [2.699, 5.922, 19.131], [-0.098, 6.481, 19.131], [-2.894, 7.041, 19.131], [-5.692, 7.6, 19.131], [1.86, 8.439, 19.131], [-0.937, 8.998, 19.131], [-3.734, 9.558, 19.131], [-6.531, 10.117, 19.131], [-9.328, 10.677, 19.131], [1.021, 10.956, 19.131], [-1.776, 11.516, 19.131], [-4.573, 12.075, 19.131], [-7.37, 12.634, 19.131], [-10.167, 13.194, 19.131], [-2.615, 14.033, 19.131], [-5.412, 14.592, 19.131], [-8.209, 15.152, 19.131], [-6.251, 17.11, 19.131], [2.233, 9.931, 21.378], [-1.683, 6.015, 21.378], [-4.48, 6.574, 21.378], [0.275, 7.973, 21.378], [-2.522, 8.532, 21.378], [-5.319, 9.092, 21.378], [-8.116, 9.651, 21.378], [-0.564, 10.49, 21.378], [-3.361, 11.05, 21.378], [-6.158, 11.609, 21.378], [-8.955, 12.168, 21.378], [-11.752, 12.728, 21.378], [-1.403, 13.007, 21.378], [-4.2, 13.567, 21.378], [-6.997, 14.126, 21.378], [-9.794, 14.686, 21.378], [-0.844, 3.498, 21.378], [-5.039, 16.084, 21.378], [-7.836, 16.643, 21.378], [1.114, 5.456, 21.378], [3.072, 7.414, 21.378]]}, "notes_on_the_results": {"warnings": ["The ceramic's top, from which the height is taken, is at its highest Zn, and 0.30 Å above the bare face's. Of the atoms in its outer 1 Å, 2 of 2 Zn have risen by 0.29 to 0.30 Å, 2 of 16 O have risen by 0.10 to 0.13 Å and 4 of 16 O have sunk by 0.16 to 0.65 Å. The rest have kept their heights within 0.1 Å."]}, "run_times": ["search of a film's placings with PET-MAD (196 atoms): 186 s on 16 vCPUs (AMD EPYC).", "r²SCAN+rVV10 relaxation of a slab, 5 runs (84 to 196 atoms): 45 to 713 s each on 16 vCPUs (AMD EPYC).", "r²SCAN+rVV10 levels of a slab (196 atoms): 526 s on 16 vCPUs (Intel Xeon)."]}